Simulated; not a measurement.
{"formula": "US4I", "space_group": "P-1", "property": "orbital make-up of the electronic states", "method": {"name": "r²SCAN+rVV10, with Löwdin's projections of the states", "program": "our DFT code", "known_error": "In our tests on 61 crystals, our DFT code and VASP agreed within 0.05 eV on a centre and 1 point on a share nine times in ten, but another choice of orbitals often changes a share by 10 to 60% of itself, and typically moves a centre by 0.1 eV, or by 0.3 for an early metal's d and 0.7 for a metal's p."}, "notes": ["Our DFT code projects the states on free atoms' orbitals, made orthogonal by Löwdin's method, and our own script averages over energy, so counts and shares are approximate.", "A shell's centre is the mean energy of the middle 80% of its filled states, over all its element's atoms, and its marks are the means around their 10% and 90% points. Its count includes its share of the bonds, so a formally empty shell has one too.", "Energies are from the Fermi level, and states are counted down to −12 eV, or −17 for U 6d, S 3p and I 5p. A shell may have gaps between its marks, so its centre is a mean and needn't be a level. Weight in a distant band can pull a mark far out, and the centre too.", "In reality the 5f states of U are much changed by spin–orbit coupling and by correlation, which are left out, so their figures are only a rough guide.", "Densities of states are of both spins, and are converged to about 5%, except beside narrow peaks and in dips. Those at the Fermi level are averaged over about 0.1 eV, so beside a steep edge they take in its tail.", "The rest of the states lies in shells that aren't named, such as most elements' outer s, or in no orbital, as between the atoms. Most metals' empty p shells aren't projected on, so their neighbours' counts and shares take in part of that weight.", "The d shell of U is wide enough to take in part of the neighbours' states, so its weight in the filled states and at the Fermi level can be too high.", "These states are calculated without spin–orbit coupling, which would split I 5p.", "The remaining notes are on the crystal's structure and ground state.", "A partly filled 5f shell has several states in r²SCAN, and a calculation can end in one that is up to 0.1 eV per atom above the lowest, with another gap and another ranking of the magnetic orders. An order of the 5f electrons can distort a crystal far more here than it really does: in our tests it strained a cubic one by 3.5%.", "The ground state's moments on uranium are the spins alone, without the orbital moments that spin–orbit coupling brings. The real moments on uranium, and their order, may be quite different, or they may vanish.", "r²SCAN puts the filled 5f levels of uranium too high and the empty ones too low, which can close a gap, and then makes its magnetic order unreliable.", "r²SCAN+rVV10 can give a metal moments that are too large, or that the real one lacks, and can choose the wrong order."], "caution": "The crystal's structure or ground state is in some doubt; see the notes after the results.", "values": {"filled_shells": {"U 6d": {"electrons_per_atom": 2.6, "centre_eV": null, "lower_mark_eV": null, "upper_mark_eV": -1.8}, "U 5f": {"electrons_per_atom": 2.9, "centre_eV": -1.59, "lower_mark_eV": -3.8, "upper_mark_eV": -0.6}, "S 3p": {"electrons_per_atom": 4.1, "centre_eV": -3.9, "lower_mark_eV": null, "upper_mark_eV": -1.5}, "I 5p": {"electrons_per_atom": 5.2, "centre_eV": -2.18, "lower_mark_eV": -4.3, "upper_mark_eV": -0.9}}, "states_at_the_fermi_level_per_eV_per_atom": 0.19, "mean_states_per_eV_per_atom_in_ranges_from_the_fermi_level": {"−1.5 to 0 eV": 0.55, "−0.3 to 0 eV": 0.1, "0 to 0.3 eV": 0.37, "0 to 1.5 eV": 1.21}, "shares_at_the_fermi_level_percent": {"U 5f": 56, "I 5p": 21, "S 3p": 18, "U 6d": 3, "the rest": 2}, "states_at_the_fermi_level_per_eV_per_atom_of_its_element": {"U 6d": 0.032, "U 5f": 0.64, "S 3p": 0.051, "I 5p": 0.24}}, "structure": {"cell": {"a": 3.763, "b": 6.662, "c": 6.909, "alpha": 71.02, "beta": 75.01, "gamma": 89.66}, "sites": [["U", "1a", 0, 0, 0], ["S", "2i", 0.3554, 0.0691, 0.2708], ["S", "2i", 0.3828, 0.7568, 0.2871], ["I", "1c", 0, 0.5, 0]], "relaxed_in": "r²SCAN+rVV10", "starting_structure": "a calculated one from the Alexandria database"}, "ground_state": {"method": "r²SCAN+rVV10", "program": "our DFT code", "energy_above_hull_meV_per_atom": 27, "magnetic_order": "ferromagnetic", "kind_of_order_is_decided_in_this_method": false}, "notes_on_the_results": {"notes": ["Part of U 6d lies far down, among the s bands, which pull its lower mark down to −14.0 eV, and can pull its centre too, which comes out at −5.41 eV, so neither is given as a value.", "Part of S 3p lies far down, among the s bands, which pull its lower mark down to −6.7 eV, so that isn't given as a value.", "Within 1.5 eV of the Fermi level the density of states, per eV and atom and averaged over about 0.1 eV, is highest (2.48) at +1.05 eV. It stays above half of that from +0.73 to +1.38 eV. Within 1.5 eV of the Fermi level it is lowest (0.091) at −0.20 eV.", "The remaining notes are on the crystal's structure and ground state.", "The crystal's relaxation began in space group C2/c with 12 atoms in the primitive cell, and didn't keep that symmetry.", "The magnetic order is undecided, since an order that lay near or below parallel spins in rougher runs has no final run on this structure.", "The ground state's bands, in r²SCAN+rVV10, touch or overlap only slightly, and that functional can close a real gap."]}, "run_times": {"this_property": ["Our DFT code, r²SCAN+rVV10 single point with density of states (24 atoms, 100 k-points, 486-point k-mesh for the density of states, spin-polarised): 12 min on 16 vCPUs (Intel Xeon)."]}}